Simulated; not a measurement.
{"formula": "Si3N4", "space_group": "P6_3/m", "property": "a dopant's or impurity's charge states, levels and formation energy", "of": {"defect": "interstitial Cr"}, "series": ["Guests between the atoms in Si3N4 (P6_3/m)", "Cr between the atoms in different crystals"], "results": {"r²SCAN": {"method": {"name": "r²SCAN supercell at one k-point, searched from several starting structures in PBEsol, with more supplied afterwards, corrected for its size, and set against HSE06's band edges, with the energies of the states that are stable or nearly so from a larger supercell of 168 atoms", "program": "VASP 6.6.1 for the supercells and the alignment of the band edges, and our DFT code for the host's permittivities, gap in HSE06 and competing phases, with our own scripts for the search, the relaxations and the size correction", "known_error": "As it's run here, against 10 measured levels of interstitials (all in Si or Ge), this method was 0.08 eV off on average, or 7% of the gap (18% at worst), where guessing mid-gap is 27% off. Any that it didn't find in the gap (2) count as at its edge. That passed our mark. The tests of the method as it's run here weren't blind: the calculation, and our rules for which values count, were refined after results on those cases had been seen, though nothing was fitted to them. Formation energies were checked only for 8 interstitial 3d metals in Si, and were 0.43 eV (16%) from measured ones on average, and mostly too low.", "formation_energies": "They are VASP's, all lowered by 0.02 eV, which is our DFT code's difference from it on single points at a charge of +1, each with its own elements. That is because VASP's PAW files here are lighter."}, "values": {"host_band_gap_in_HSE06_eV": 5.77, "stable_charges": [3, 2, 1, -2, -3, -4], "further_charges_may_be_stable": true, "transition_levels": [{"charges": "+3/+2", "above_valence_band_eV": 0.06, "below_conduction_band_eV": 5.7}, {"charges": "+2/+1", "above_valence_band_eV": 1.77, "below_conduction_band_eV": 4.0}, {"charges": "+1/-2", "above_valence_band_eV": 4.96, "below_conduction_band_eV": 0.8}, {"charges": "-2/-3", "above_valence_band_eV": 5.25, "below_conduction_band_eV": 0.51}, {"charges": "-3/-4", "above_valence_band_eV": 5.44, "below_conduction_band_eV": 0.33}], "formation_energy_with_fermi_level_at_valence_band_top_eV": {"+3": -1.56, "+2": -1.5, "+1": 0.27, "0": 5.39, "-1": 10.5, "-2": 15.16, "-3": 20.42, "-4": 25.86}, "formation_energy_with_fermi_level_in_mid_gap_eV": 3.15, "growth_for_these_energies": {"favours_the_defect": "most", "chemical_potentials_from_elements_at_0_K_eV": {"Cr": 0.0}, "in_equilibrium_with": ["elemental Cr"]}, "unpaired_electrons": {"+3": 3, "+2": 4, "+1": 5, "-2": 4, "-3": 3, "-4": 4}, "capture_of_a_carrier": {"charge_before": 2, "captures": "electron", "zero_phonon_line_eV": 3.99, "relaxation_energy_eV": 0.9, "mean_phonon_energy_meV": null, "huang_rhys_factor": null, "classical_barrier_to_nonradiative_capture_eV": null, "emission_peak_if_radiative_eV": 3.09, "emission_width_at_300_K_eV": null}}, "bader_charges": {"method": "Bader's partition of r²SCAN's density in our DFT code, on VASP's structures and spins, in units of e. They are usually much smaller than formal charges.", "by_the_cell's_charge": {"+3": {"guest": 1.58, "nearest_neighbours": [{"element": "N", "count": 6, "mean_charge": -2.29, "in_the_perfect_crystal": -2.41}]}, "+2": {"guest": 1.33, "nearest_neighbours": [{"element": "Si", "count": 2, "mean_charge": 3.2, "in_the_perfect_crystal": 3.22}, {"element": "N", "count": 6, "mean_charge": -2.36, "in_the_perfect_crystal": -2.41}]}, "+1": {"guest": 0.9, "nearest_neighbours": [{"element": "Si", "count": 3, "mean_charge": 3.2, "in_the_perfect_crystal": 3.22}, {"element": "N", "count": 8, "mean_charge": -2.41, "in_the_perfect_crystal": -2.41}]}, "−2": {"guest": 1.07, "nearest_neighbours": [{"element": "Si", "count": 1, "mean_charge": 0.55, "in_the_perfect_crystal": 3.22}, {"element": "N", "count": 4, "mean_charge": -2.34, "in_the_perfect_crystal": -2.41}]}, "−3": {"guest": 0.9, "nearest_neighbours": [{"element": "Si", "count": 2, "mean_charge": 1.55, "in_the_perfect_crystal": 3.22}, {"element": "N", "count": 4, "mean_charge": -2.33, "in_the_perfect_crystal": -2.41}]}, "−4": {"guest": 1.17, "nearest_neighbours": [{"element": "Si", "count": 1, "mean_charge": -0.51, "in_the_perfect_crystal": 3.22}, {"element": "N", "count": 4, "mean_charge": -2.31, "in_the_perfect_crystal": -2.41}]}}}, "second_code": {"method": "Our DFT code repeated the stable states in r²SCAN as single points on VASP's structures and spins, with its own PAW files and its own energies of the elements. It then searched each for a lower electronic state, with the spin free and the atoms held. The structures, the band edges, any change in a larger supercell and any hydrogen-like estimate are taken from the first calculation, so those aren't checked.", "levels_above_valence_band": {"(+3/+2)": {"VASP_eV": 0.06, "dft_eV": 0.09, "difference_as_percent_of_the_gap": 0.5}, "(+2/+1)": {"VASP_eV": 1.77, "dft_eV": 1.81, "difference_as_percent_of_the_gap": 0.7}, "(+1/−2)": {"VASP_eV": 4.96, "dft_eV": 4.95, "difference_as_percent_of_the_gap": -0.2}, "(−2/−3)": {"VASP_eV": 5.25, "dft_eV": 5.22, "difference_as_percent_of_the_gap": -0.7}, "(−3/−4)": {"VASP_eV": 5.44, "dft_eV": 5.42, "difference_as_percent_of_the_gap": -0.3}}, "formation_energy_from_the_elements_in_mid_gap": {"VASP_eV": 3.17, "dft_eV": 3.15, "difference_as_percent": -0.5}, "search_by_charge": {"+3": "It found no state more than 0.05 eV lower.", "+2": "It found no state more than 0.05 eV lower.", "+1": "It found no state more than 0.05 eV lower.", "−2": "It found no state more than 0.05 eV lower.", "−3": "It found no state more than 0.05 eV lower.", "−4": "It found no state more than 0.05 eV lower."}}}, "HSE06": {"method": {"name": "HSE06 supercell at one k-point, with the atoms relaxed from where r²SCAN left them after a search in PBEsol, and also from where the other hybrid did, and from the structures that were supplied afterwards, and corrected for its size, with r²SCAN's changes of energy in a larger supercell of 168 atoms", "program": "Our DFT code, after the semilocal runs in VASP 6.6.1, with our own scripts for the search, the relaxations and the size correction", "known_error": "As it's run here, against 9 measured levels of interstitials (all in Si or Ge), this method was 0.13 eV off on average, or 12% of the gap (28% at worst), where guessing mid-gap is 26% off. Any that it didn't find in the gap (2) count as at its edge. That missed our pass mark, since it lacked over a fifth of the levels. It gave no value for 1 more. The tests of the method as it's run here weren't blind: the calculation, and our rules for which values count, were refined after results on those cases had been seen, though nothing was fitted to them."}, "values": {"host_band_gap_eV": 5.77, "stable_charges": [2, 1, -2, -4], "further_charges_may_be_stable": true, "transition_levels": [{"charges": "+2/+1", "above_valence_band_eV": 1.77, "below_conduction_band_eV": 4.0}, {"charges": "+1/-2", "above_valence_band_eV": 4.95, "below_conduction_band_eV": 0.81}, {"charges": "-2/-4", "above_valence_band_eV": 5.29, "below_conduction_band_eV": 0.48}], "capture_of_a_carrier": {"charge_before": 2, "captures": "electron", "zero_phonon_line_eV": 4.0, "relaxation_energy_eV": 0.94, "mean_phonon_energy_meV": null, "huang_rhys_factor": null, "classical_barrier_to_nonradiative_capture_eV": null, "emission_peak_if_radiative_eV": 3.06, "emission_width_at_300_K_eV": null}}}, "DD-RSH-CAM": {"method": {"name": "DD-RSH-CAM supercell at one k-point, with the atoms relaxed from where r²SCAN left them after a search in PBEsol, and also from where the other hybrid did, and from the structures that were supplied afterwards, and corrected for its size, with r²SCAN's changes of energy in a larger supercell of 168 atoms", "program": "Our DFT code, after the semilocal runs in VASP 6.6.1, with our own scripts for the search, the relaxations and the size correction", "known_error": "As it's run here, against 9 measured levels of interstitials (all in Si or Ge), this method was 0.23 eV off on average, or 20% of the gap (54% at worst), and mostly too high, where guessing mid-gap is 26% off. Any that it didn't find in the gap (2) count as at its edge. That missed our pass mark, since it lacked over a fifth of the levels. It gave no value for 1 more. The tests of the method as it's run here weren't blind: the calculation, and our rules for which values count, were refined after results on those cases had been seen, though nothing was fitted to them."}, "values": {"host_band_gap_eV": 6.87, "stable_charges": [2, 1, -2, -4], "further_charges_may_be_stable": true, "transition_levels": [{"charges": "+2/+1", "above_valence_band_eV": 2.61, "below_conduction_band_eV": 4.26}, {"charges": "+1/-2", "above_valence_band_eV": 5.75, "below_conduction_band_eV": 1.12}, {"charges": "-2/-4", "above_valence_band_eV": 5.97, "below_conduction_band_eV": 0.9}], "capture_of_a_carrier": {"charge_before": 2, "captures": "electron", "zero_phonon_line_eV": 4.26, "relaxation_energy_eV": 0.93, "mean_phonon_energy_meV": null, "huang_rhys_factor": null, "classical_barrier_to_nonradiative_capture_eV": null, "emission_peak_if_radiative_eV": 3.33, "emission_width_at_300_K_eV": null}}}}, "agreement": "The functionals r²SCAN, HSE06 and DD-RSH-CAM agree that this defect can turn positive (a donor level) or negative (an acceptor level), but not on its charges: in r²SCAN it is stable at a charge of +3, +2, +1, −2, −3 and −4; in HSE06 and DD-RSH-CAM at +2, +1, −2 and −4. A level counts here however deep it is, and needn't dope the crystal. Further charges may be stable in each. Of the levels that can be compared, (+2/+1) differs most: r²SCAN, HSE06 and DD-RSH-CAM put it 31%, 31% and 38% of the way up their gaps, and differ by 7% of the gap. These results aren't independent: they share the structures that were supplied, the hybrids otherwise start from r²SCAN's structures and spins, or from each other's, and try no other charge, and r²SCAN takes HSE06's band edges.", "formation_energy_from_the_elements_in_mid_gap": {"about": "The guest comes from its element at 0 K, and any atom that it replaces returns to its own, so no compound limits their chemical potentials. The Fermi level is in the middle of HSE06's gap, and each method has its own lowest charge there. The elements have r²SCAN's structures and magnetic orders in each method, but for weak moments and moves worth under 0.05 eV, and any change that r²SCAN found in a larger supercell is added in each. Unless it's noted otherwise, the r²SCAN and rev-vdW-DF2 values are VASP's, shifted by our DFT code's difference from it on single points in r²SCAN. The HSE06 value comes from the same code and supercells as its levels, with no dispersion forces. The rev-vdW-DF2 value comes from single points in VASP on r²SCAN's structures and spins, at each charge within 0.5 eV of the lowest in r²SCAN. HSE06's and rev-vdW-DF2's formation energies haven't been checked against measurements. HSE06's value rests on elemental Cr, and a hybrid is poorly suited to a magnetic metal.", "r²SCAN": {"program": "VASP, shifted towards our DFT code", "charge": 1, "energy_eV": 3.15}, "HSE06": {"program": "our DFT code", "charge": 1, "energy_eV": 2.69, "by_charge_with_fermi_level_at_valence_band_top_eV": {"+2": -1.96, "+1": -0.19, "−2": 14.67, "−4": 25.25}}, "rev-vdW-DF2": {"program": "VASP, shifted towards our DFT code", "charge": 1, "energy_eV": 3.67}, "agreement": {"on_the_sign": "they agree", "spread_eV": 0.98, "spread_as_percent_of_the_mean_size": 31}}, "explaining_quantities": {"about": "These are for the first supercell, and the charges that came out stable, except those whose energy is only an estimate. Each functional relaxes from the last one's structure, and stops once it's predicted to gain under 8 meV more (16 in r²SCAN, after its first step), so distances may be a few hundredths of an Å off its own minimum, or still the last one's. One k-point can split bonds that should be equal, by as much as 6% for a soft centre in a narrow gap, and so a splitting of that size doesn't show a real distortion. A guest's move off its site may be false too. Orbitals are Kohn–Sham ones at the supercell's one k-point, which misses the band edges, and count from that functional's own valence-band top with no correction for the cell's charge, so they aren't transition levels. The nearest atoms needn't all be bonded.", "host_band_edges_on_r²SCAN's_structure_with_the_mean_potentials_aligned": {"r²SCAN": {"valence_band_top_eV": 0.0, "conduction_band_bottom_eV": 4.98}, "HSE06": {"valence_band_top_eV": -0.69, "conduction_band_bottom_eV": 5.08}}, "host_static_permittivity_in_r²SCAN_principal_values": [7.8, 7.8, 7.8], "r²SCAN": {"moments_and_shares": "within VASP's atomic spheres", "by_charge": {"+3": {"nearest_atoms_Å": {"N": [2.3, 2.3, 2.3, 2.31, 2.31, 2.31], "Si": [2.85, 2.85, 2.85, 2.85, 2.85, 2.85]}, "largest_move_of_a_host_atom_Å": 0.21, "the_cell's_moment_μB": 3, "moment_on_the_guest_μB": 2.91, "highest_filled_orbital": {"eV": -0.42, "percent_on_the_guest": 1}, "lowest_empty_orbital": {"eV": 0.55, "percent_on_the_guest": 70}}, "+2": {"nearest_atoms_Å": {"N": [2.33, 2.33, 2.34, 2.34, 2.5, 2.5], "Si": [2.82, 2.82, 2.84, 2.84, 2.86, 2.86]}, "largest_move_of_a_host_atom_Å": 0.19, "the_cell's_moment_μB": 4, "moment_on_the_guest_μB": 3.4, "highest_filled_orbital": {"eV": 0.55, "percent_on_the_guest": 75}, "lowest_empty_orbital": {"eV": 1.57, "percent_on_the_guest": 81}}, "+1": {"no_atom_moved_in_this_functional": true, "nearest_atoms_Å": {"N": [2.32, 2.33, 2.33, 2.79, 2.79, 2.79, 2.83, 2.83, 2.84], "Si": [2.73, 2.73, 2.73]}, "largest_move_of_a_host_atom_Å": 0.08, "the_cell's_moment_μB": 5, "moment_on_the_guest_μB": 3.86, "highest_filled_orbital": {"eV": 1.9, "percent_on_the_guest": 86}, "lowest_empty_orbital": {"eV": 4.83, "percent_on_the_guest": 48}}, "-2": {"nearest_atoms_Å": {"N": [1.96, 1.97, 2.06, 2.15], "Si": [2.25]}, "largest_move_of_a_host_atom_Å": 2.1, "the_cell's_moment_μB": 4, "moment_on_the_guest_μB": 3.06, "highest_filled_orbital": {"eV": 2.74, "percent_on_the_guest": 74}, "lowest_empty_orbital": {"eV": 4.57, "percent_on_the_guest": 50}}, "-3": {"nearest_atoms_Å": {"N": [1.97, 1.98, 2.07, 2.19], "Si": [2.22, 2.27]}, "largest_move_of_a_host_atom_Å": 2.08, "the_cell's_moment_μB": 3, "moment_on_the_guest_μB": 2.49, "highest_filled_orbital": {"eV": 2.76, "percent_on_the_guest": 47}, "lowest_empty_orbital": {"eV": 4.66, "percent_on_the_guest": 40}}, "-4": {"nearest_atoms_Å": {"N": [2.01, 2.01, 2.01, 2.17], "Si": [2.33]}, "largest_move_of_a_host_atom_Å": 2.34, "the_cell's_moment_μB": 4, "moment_on_the_guest_μB": 3.07, "highest_filled_orbital": {"eV": 3.27, "percent_on_the_guest": 82}, "lowest_empty_orbital": {"eV": 4.48, "percent_on_the_guest": 48}}}}, "HSE06": {"moments_and_shares": "Hirshfeld's and Voronoi's, in our DFT code", "by_charge": {"+2": {"nearest_atoms_Å": {"N": [2.32, 2.32, 2.33, 2.33, 2.49, 2.49], "Si": [2.82, 2.82, 2.84, 2.84, 2.86, 2.86]}, "largest_move_of_a_host_atom_Å": 0.19, "the_cell's_moment_μB": 4, "moment_on_the_guest_μB": 3.68, "highest_filled_orbital": {"eV": 0.04, "percent_on_the_guest": 48}, "lowest_empty_orbital": {"eV": 3.16, "percent_on_the_guest": 74}}, "+1": {"nearest_atoms_Å": {"N": [2.34, 2.34, 2.34, 2.79, 2.8, 2.8, 2.83, 2.83, 2.84], "Si": [2.74, 2.74, 2.74]}, "largest_move_of_a_host_atom_Å": 0.06, "the_cell's_moment_μB": 5, "moment_on_the_guest_μB": 4.32, "highest_filled_orbital": {"eV": 1.64, "percent_on_the_guest": 74}, "lowest_empty_orbital": {"eV": 5.81, "percent_on_the_guest": 15}}, "-2": {"nearest_atoms_Å": {"N": [1.96, 1.97, 2.06, 2.15], "Si": [2.27]}, "largest_move_of_a_host_atom_Å": 2.12, "the_cell's_moment_μB": 4, "moment_on_the_guest_μB": 3.4, "highest_filled_orbital": {"eV": 2.69, "percent_on_the_guest": 39}, "lowest_empty_orbital": {"eV": 5.56, "percent_on_the_guest": 18}}, "-4": {"nearest_atoms_Å": {"N": [2.0, 2.02, 2.02, 2.18], "Si": [2.37]}, "largest_move_of_a_host_atom_Å": 2.35, "the_cell's_moment_μB": 4, "moment_on_the_guest_μB": 3.37, "highest_filled_orbital": {"eV": 2.88, "percent_on_the_guest": 58}, "lowest_empty_orbital": {"eV": 5.53, "percent_on_the_guest": 20}}}}, "DD-RSH-CAM": {"moments_and_shares": "Hirshfeld's and Voronoi's, in our DFT code", "by_charge": {"+2": {"nearest_atoms_Å": {"N": [2.33, 2.33, 2.34, 2.34, 2.48, 2.49], "Si": [2.83, 2.83, 2.84, 2.84, 2.86, 2.86]}, "largest_move_of_a_host_atom_Å": 0.19, "the_cell's_moment_μB": 4, "moment_on_the_guest_μB": 3.72, "highest_filled_orbital": {"eV": -0.41, "percent_on_the_guest": 4}, "lowest_empty_orbital": {"eV": 5.29, "percent_on_the_guest": 74}}, "+1": {"nearest_atoms_Å": {"N": [2.35, 2.35, 2.35, 2.79, 2.79, 2.79, 2.83, 2.83, 2.83], "Si": [2.74, 2.75, 2.75]}, "largest_move_of_a_host_atom_Å": 0.06, "the_cell's_moment_μB": 5, "moment_on_the_guest_μB": 4.4, "highest_filled_orbital": {"eV": 1.28, "percent_on_the_guest": 72}, "lowest_empty_orbital": {"eV": 7.0, "percent_on_the_guest": 7}}, "-2": {"nearest_atoms_Å": {"N": [1.97, 1.97, 2.09, 2.15], "Si": [2.3]}, "largest_move_of_a_host_atom_Å": 2.13, "the_cell's_moment_μB": 4, "moment_on_the_guest_μB": 3.61, "highest_filled_orbital": {"eV": 3.37, "percent_on_the_guest": 10}, "lowest_empty_orbital": {"eV": 6.8, "percent_on_the_guest": 11}}, "-4": {"nearest_atoms_Å": {"N": [2.0, 2.03, 2.04, 2.21], "Si": [2.38]}, "largest_move_of_a_host_atom_Å": 2.34, "the_cell's_moment_μB": 4, "moment_on_the_guest_μB": 3.5, "highest_filled_orbital": {"eV": 2.92, "percent_on_the_guest": 4}, "lowest_empty_orbital": {"eV": 6.8, "percent_on_the_guest": 12}}}}}, "structure": {"host": {"relaxed_in": "r²SCAN", "relaxed_by": "our DFT code", "cell": {"a": 7.606, "c": 2.906}, "sites": [["Si", "6h", 0.1754, 0.406, 0.25], ["N", "2c", "1/3", "2/3", 0.25], ["N", "6h", 0.3303, 0.2991, 0.25]], "starting_structure": "a measured one from the Crystallography Open Database"}, "defect_in_r²SCAN": {"supercell_vectors_Å": [[3.803, -6.587, 5.812], [-7.606, 0.0, 5.812], [-3.803, -6.587, -5.812]], "the_16_nearest_atoms_from_the_guest_by_charge_Å": {"+3": [["N", 0.92, -1.99, 0.71], ["N", -0.92, 1.99, -0.72], ["N", 1.27, 1.79, 0.71], ["N", -1.27, -1.79, -0.72], ["N", -2.18, 0.2, 0.71], ["N", 2.18, -0.2, -0.72], ["Si", -0.24, 2.73, 0.76], ["Si", 2.49, -1.16, 0.76], ["Si", -2.25, -1.57, 0.76], ["Si", 0.24, -2.73, -0.77], ["Si", -2.49, 1.16, -0.77], ["Si", 2.25, 1.57, -0.77], ["N", -1.01, 2.19, 2.2], ["N", -1.39, -1.97, 2.2], ["N", 2.41, -0.22, 2.2], ["N", 1.39, 1.97, -2.2]], "+2": [["N", -2.21, 0.22, 0.7], ["N", 2.21, -0.22, -0.71], ["N", 1.26, 1.84, 0.7], ["N", -1.27, -1.84, -0.71], ["N", 1.01, -2.17, 0.73], ["N", -1.01, 2.17, -0.73], ["Si", -2.23, -1.56, 0.75], ["Si", 2.23, 1.56, -0.76], ["Si", 2.47, -1.19, 0.76], ["Si", -2.47, 1.19, -0.76], ["Si", -0.25, 2.75, 0.74], ["Si", 0.25, -2.75, -0.74], ["N", 2.38, -0.22, 2.18], ["N", -2.38, 0.22, -2.19], ["N", -1.37, -1.97, 2.19], ["N", 1.37, 1.97, -2.19]], "+1": [["N", -0.99, 2.1, 0.04], ["N", 2.32, -0.2, 0.04], ["N", -1.33, -1.91, 0.04], ["Si", -2.47, 1.16, 0.04], ["Si", 0.23, -2.72, 0.04], ["Si", 2.24, 1.57, 0.04], ["N", 1.02, -2.17, -1.42], ["N", 1.37, 1.97, -1.42], ["N", -2.39, 0.2, -1.42], ["N", 1.02, -2.18, 1.5], ["N", -2.4, 0.2, 1.5], ["N", 1.38, 1.98, 1.5], ["Si", -0.21, 2.69, -1.43], ["Si", 2.43, -1.16, -1.43], ["Si", -2.22, -1.53, -1.43], ["Si", -2.22, -1.52, 1.51]], "-2": [["N", 0.76, -1.03, -1.48], ["N", -1.83, -0.62, 0.38], ["N", -0.16, 2.0, 0.44], ["N", 1.02, -0.18, 1.88], ["Si", 1.72, 1.3, 0.65], ["Si", -0.05, 0.05, -2.53], ["Si", 2.4, -1.05, -1.09], ["Si", -1.86, -2.27, 0.38], ["N", -0.25, -2.96, 0.38], ["Si", -0.22, 2.82, -1.07], ["N", -1.66, -0.55, -2.57], ["Si", -3.05, 0.48, 0.37], ["N", -0.15, 1.83, -2.52], ["Si", 0.03, 0.18, 3.23], ["Si", 2.49, -1.08, 1.87], ["N", 3.33, -0.65, 0.4]], "-3": [["N", 0.67, -1.26, -1.36], ["N", -1.83, -0.59, 0.47], ["N", -0.19, 2.0, 0.49], ["N", 0.99, -0.13, 1.95], ["Si", 1.68, 1.3, 0.63], ["Si", -0.08, 0.15, -2.26], ["Si", 2.33, -1.05, -0.97], ["Si", -1.89, -2.24, 0.46], ["Si", -0.27, 2.81, -1.03], ["N", -0.32, -2.99, 0.47], ["N", -1.7, -0.53, -2.5], ["Si", -3.08, 0.49, 0.46], ["N", -0.29, 1.95, -2.52], ["Si", 2.44, -1.02, 1.95], ["Si", 0.0, 0.21, 3.3], ["Si", 0.6, -3.1, -1.07]], "-4": [["N", 1.96, 0.44, 0.0], ["N", -0.45, 0.65, 1.85], ["N", -0.5, 0.67, -1.84], ["N", 0.38, -2.13, 0.04], ["Si", -1.95, -1.28, 0.02], ["Si", -2.1, 0.67, 1.4], ["Si", -2.15, 0.69, -1.37], ["N", 0.46, 2.83, 0.02], ["Si", 2.03, 2.09, 0.01], ["Si", 0.24, -0.26, -2.95], ["Si", 0.27, -0.28, 2.98], ["Si", 3.18, -0.66, 0.0], ["Si", 0.4, -2.98, -1.4], ["Si", 0.41, -3.0, 1.47], ["N", -3.37, 0.52, 0.02], ["Si", -0.45, 3.09, -1.45]]}}}, "notes": {"on all the methods": ["Charges from +4 to −4 were calculated, in a supercell of 84 atoms whose images lie 9.6 Å apart. There, at one mean-value k-point, away from Γ, VASP relaxed 141 defect structures with PBEsol, and then, with r²SCAN, the best at each charge that the defect held. A relaxation stops, often at its first step in the second functional, once it is predicted to gain under 4 meV more in the first or 8 meV in the second (16 after its first step), and that gain is counted. One that runs out of steps may have up to 50 meV left. The size correction (after Kumagai and Oba) uses a static permittivity of 7.7 to 7.8 by axis. Of the structures in PBEsol, 72 began from random places, at charges of +3, +2, +1, 0, −3 and −4. Where PBEsol left other forms near the best there, the lowest few were relaxed in r²SCAN too. Last, ten in PBEsol began from the best structure of a nearby charge. That stage, with its finds carried to nearby charges, lowered the first supercell's own state by 0.14 eV at +1, 0.14 eV at 0, 0.67 eV at −1 and 0.34 eV at −2. After all that, three more structures were supplied, since other runs of ours suggested a lower state or a further stable charge. At −2 and −3 there were two that we had reached by relaxations, at this charge or others, from a starting structure with the guest in a host atom's place and that atom beside it. At −4 there was one that we had reached by relaxations, at this charge or others, from a structure that our searches by DFT had found for another guest in this crystal. Each was relaxed in r²SCAN in the first supercell and, if it was sound there, in the larger one, which decides. That lowered r²SCAN's own state by 0.86 eV at −2, 0.46 eV at −3 and 0.90 eV at −4. Each form that we had reached so was also tried in PBEsol at any nearby charge where it seemed promising, and only the best were supplied.", "But for what was supplied, only its likeliest places and some random ones were calculated, so a lower one may have been missed.", "A guest that takes a host atom's site, and leaves that atom between the others, can count as this defect too, but the search often misses such forms. The values aren't compared with those of the two as separate defects, which may cost less.", "Only the nearest neighbours are listed, so longer bonds may be left out.", "Every value leaves out spin–orbit coupling, which in r²SCAN hardly changes the host's gap.", "The host was relaxed with its symmetry kept. On a coarser k-mesh that both codes took, VASP's gap with the supercell's PAW files differs from our DFT code's in HSE06 by −0.003 eV (−0.1%), and in DD-RSH-CAM by +0.005 eV (+0.1%).", "DD-RSH-CAM's share of exact exchange comes from the electronic permittivity in r²SCAN, and wasn't made self-consistent. Fitted to the screening in the random-phase approximation on r²SCAN's bands, its inverse range is 1.46 Å⁻¹.", "The search can still miss a lower structure. In 91 settled defects of a random sample, twelve further random starting structures at each charge that they held lowered the least energy at some Fermi level by over 0.1 eV in 11, in r²SCAN's first supercell. The median of those falls was 0.4 eV (17% of the gap), and the largest 1.9 eV. Counting unstable charges too, 27 of 424 states fell by over 0.1 eV. This record's values include no such further random structures.", "At a charge of +1, 0 and −2, the stage with random starts replaced the search's earlier state, for a gain of under 0.5 eV. That earlier state didn't go on to any larger supercell or hybrid, where it could be the lower. ", "To scale any error here, 0.1 eV is 1.7% of this crystal's gap in HSE06. The tests and other runs of ours that the methods' notes cite mostly used earlier builds of the programs."], "on r²SCAN": ["Aligned by the mean electrostatic potential, HSE06's valence-band top lies 0.69 eV below r²SCAN's, and its conduction-band bottom 0.10 eV above r²SCAN's, whose gap is 4.98 eV with the supercell's settings. Unless it is said below, a deep level stays put while those edges move, so its depth changes by that edge's shift.", "With r²SCAN, VASP also relaxed the states that are stable or nearly so in a larger supercell, of 168 atoms whose images lie 13.2 Å apart, and corrected them likewise. That changed their energies by +0.17 eV at +3, +0.06 eV at +2, +0.01 eV at +1, +0.02 eV at 0, 0.00 eV at −1, +0.02 eV at −2, +0.07 eV at −3 and +0.07 eV at −4. The results include those changes, while the structures and the relaxation that follows a capture are the first cell's. Any other charge takes the change of the nearest one that was repeated. Counting from the valence-band top, the first cell alone gave (+3/+2) at 0.17 eV; (+2/+1) at 1.82 eV; (+1/−2) at 4.96 eV; (−2/−3) at 5.21 eV; (−3/−4) at 5.44 eV. A still larger cell might move (+3/+2) by up to as much again, either way.", "The level (+1/−2) takes more than one electron at once (negative U), and there the charge 0 lies 0.16 eV higher and −1 lies 0.30 eV higher.", "At a charge of +3, with three unpaired electrons and 88% of the atoms' spin on one Cr, it has 6 N at 2.30 Å. At a charge of +2, with four unpaired electrons and 94% of the atoms' spin on one Cr, it has 6 N at 2.33 to 2.50 Å and 2 Si at 2.82 Å. At a charge of +1, with five unpaired electrons and 96% of the atoms' spin on one Cr, it has 8 N at 2.32 to 2.83 Å and 3 Si at 2.73 Å. At a charge of −2, with four unpaired electrons and 92% of the atoms' spin on one Cr, it has 4 N at 1.96 to 2.15 Å and 1 Si at 2.25 Å, and one Si atom has moved 2.1 Å away from it. At a charge of −3, with three unpaired electrons and 92% of the atoms' spin on one Cr, it has 4 N at 1.97 to 2.19 Å and 2 Si at 2.22 to 2.27 Å, and one Si atom has moved 2.1 Å away from it.", "At a charge of +2 the defect can capture an electron from the conduction-band bottom, which frees 3.99 eV. The atoms then move, by 5.3 amu^½ Å in mass-weighted distance, and give 0.90 eV to phonons, so the emission peaks at 3.09 eV. Of that relaxation, 0.22 eV is the correction for the cell's size, mostly for the ions' polarisation beyond it. The motion and its forces are only those within the cell. Any error in HSE06's gap passes into these energies. So this capture's relaxation probably includes a step from one well to another, which one pair of parabolas doesn't describe, and no phonon energy, Huang–Rhys factor, barrier or width is given. This isn't the light of a transition within Cr's own d or f shells, which wasn't calculated. The electron is taken from its band's edge, though by this method it first traps itself in this crystal, by perhaps 0.28 eV, which would lower the zero-phonon line by as much. In our tests of an earlier version of this method in GaN, emission peaks were 0.15 to 0.9 eV too low, or 4 to 26% of its gap.", "Where Cr has a partly filled d or f shell, its levels are less sure, since r²SCAN misplaces such a shell. That near the valence-band top, and at so high a charge, (+3/+2) may not lie in the gap at all, given the error of the correction for the cell's size. The study stops at a charge of −4, though the defect may have room for more electrons. So a level may be missing, and the formation energy too high where the Fermi level is high.", "With the Fermi level less than 0.75 eV above the valence-band top its energy is below zero, so it would form until it had pushed the Fermi level back.", "The size correction reaches 2.9 eV in the first supercell, so the energy at a charge of +3 and −4 is less sure. The level (+3/+2) lies inside r²SCAN's own valence band, and would leave the gap if it moved with that edge to HSE06's. By this method, the last hole at a charge of +3 is bound hardly more deeply, if at all, than one that traps itself in the perfect crystal, which gains 0.16 eV with its self-interaction avoided. So it may belong or pass to the host, and that charge may not be stable. By this method, the last electron at a charge of −4 is bound hardly more deeply, if at all, than one that traps itself in the perfect crystal, which gains perhaps 0.28 eV with its self-interaction avoided. So it may belong or pass to the host, and that charge may not be stable. The charge −3 is stable by only 0.09 eV, which is within this method's error, so it may not be stable at all. Its structure at a charge of −4 isn't described here, and may differ by bonds that are broken or made. HSE06 often makes so wide a gap too narrow, by a few tenths of an eV or, in the widest, by over 2 eV, so levels may lie further from one edge or both than is given, and one just inside the true gap may be missed. The edges' error also passes into the formation energies of charged states, and of those with a shallow or localised carrier.", "The chemical potentials rest on energies at 0 K in r²SCAN, by our DFT code, of the elements, the host and any competing phases, each relaxed within its symmetry and searched for lower magnetic states in small cells. Those phases were picked from lists of known and predicted crystals by earlier calculations and learned potentials' estimates, so one may have been missed. Unmeasured cells that seem to be only the host with a little of the guest weren't counted.", "At a charge of −2, −3 and −4 it has in effect taken one Si's site in the first supercell, so the atom without a site is the host's."], "on HSE06": ["Our DFT code then relaxed the perfect cell and 19 of the defect's structures in HSE06, on the same lattice. The perfect cell's atoms hardly moved. The valence-band top and the gap of 5.77 eV are HSE06's by our DFT code for the crystal's own cell, whose atoms were relaxed likewise, but on a k-mesh and with its symmetry kept. That hardly changed the gap.", "At each structure's end our DFT code searched for a lower electronic state, with the net spin free. The atoms were held in that search, so it can miss a state that is lower only once they have moved. For the states that count it found none more than 0.03 eV lower.", "At a charge of −4 the defect was also relaxed from the structure and spin that it has in DD-RSH-CAM, which gave no clearly lower state that it holds tightly. At a charge of −2 the defect was also relaxed from the structure and spin that it has in DD-RSH-CAM, which gave no clearly lower state that it holds tightly. At a charge of −3 the defect was also relaxed from the structure and spin that it has in DD-RSH-CAM, which gave no clearly lower state that it holds tightly. Last, this hybrid relaxed the defect straight from each supplied structure. At −2, −3 and −4 that gave the state that counts, whose gain on relaxing is from there.", "With r²SCAN, VASP also relaxed the states that are stable or nearly so in a larger supercell, of 168 atoms whose images lie 13.2 Å apart, and corrected them likewise. That changed their energies by +0.17 eV at +3, +0.06 eV at +2, +0.01 eV at +1, +0.02 eV at 0, 0.00 eV at −1, +0.02 eV at −2, +0.07 eV at −3 and +0.07 eV at −4. HSE06 wasn't run in that cell, and its energies at those charges are given the same changes. A still larger cell might move a level by up to as much again, either way. Any other charge takes the change of the nearest one that was repeated.", "As the Fermi level rises through the gap, the defect's charge goes from +2 to +1, then −2, then −4. (+2/+1) lies 1.77 eV above the valence-band top and 4.00 eV below the conduction-band bottom. (+1/−2) lies 4.95 eV above the valence-band top and 0.81 eV below the conduction-band bottom. It takes more than one electron at once (negative U), and there the charge 0 lies 0.30 eV higher and −1 lies 0.38 eV higher. (−2/−4) lies 5.29 eV above the valence-band top and 0.48 eV below the conduction-band bottom. It takes more than one electron at once, but there the charge −3 lies 0.00 eV higher, so near that a negative U isn't shown.", "Counting from the valence-band top, the study from r²SCAN's energies, in the same gap, has (+3/+2) at 0.06 eV; (+2/+1) at 1.77 eV; (+1/−2) at 4.96 eV; (−2/−3) at 5.26 eV; (−3/−4) at 5.44 eV.", "At a charge of +2, with four unpaired electrons and 92% of the atoms' spin on one Cr, it has 6 N at 2.32 to 2.49 Å and 2 Si at 2.82 Å. At a charge of +1, with five unpaired electrons and 86% of the atoms' spin on one Cr, it has 9 N at 2.34 to 2.84 Å and 3 Si at 2.74 Å. At a charge of −2, with four unpaired electrons and 82% of the atoms' spin on one Cr, it has 4 N at 1.96 to 2.15 Å and 1 Si at 2.27 Å, and one Si atom has moved 2.1 Å away from it. At a charge of −4, with four unpaired electrons and 84% of the atoms' spin on one Cr, it has 4 N at 2.00 to 2.18 Å and 1 Si at 2.37 Å, and one Si atom has moved 2.4 Å away from it.", "The defect's own relaxation in HSE06 gained 0.01 eV at +3, 0.00 eV at +2, 0.01 eV at +1, 0.03 eV at 0, 0.02 eV at −1, 0.02 eV at −2, 0.02 eV at −3 and 0.01 eV at −4.", "At a charge of +2 the defect can capture an electron from the conduction-band bottom, which frees 4.00 eV. The atoms then move, by 5.3 amu^½ Å in mass-weighted distance, and give 0.94 eV to phonons, so the emission peaks at 3.06 eV. Of that relaxation, 0.22 eV is the correction for the cell's size, mostly for the ions' polarisation beyond it. The motion and its forces are only those within the cell. Any error in HSE06's gap passes into these energies. So this capture's relaxation probably includes a step from one well to another, which one pair of parabolas doesn't describe, and no phonon energy, Huang–Rhys factor, barrier or width is given. This isn't the light of a transition within Cr's own d or f shells, which wasn't calculated. This hybrid's light, as it's calculated here, wasn't checked against measurement.", "Where Cr has a partly filled d or f shell, its levels are less sure, since its starting structures and spins come mostly from semilocal functionals, and a hybrid too can misplace such a shell. The study stops at a charge of −4, though the defect may have room for more electrons. So a level may be missing where the Fermi level is high.", "In the study in r²SCAN, the last electron at a charge of −4 is bound hardly more deeply, if at all, than one that traps itself in the perfect crystal, which gains perhaps 0.28 eV with its self-interaction avoided. So it may belong or pass to the host, and that charge may not be stable. HSE06 often makes so wide a gap too narrow, by a few tenths of an eV or, in the widest, by over 2 eV, so levels may lie further from one edge or both than is given, and one just inside the true gap may be missed.", "At a charge of −2 and −4 it has in effect taken one Si's site in the first supercell, so the atom without a site is the host's."], "on DD-RSH-CAM": ["Our DFT code then relaxed the perfect cell and 17 of the defect's structures in DD-RSH-CAM, on the same lattice. The perfect cell's atoms moved by up to 0.01 Å, which gained 0.00 eV, and the defect's structures were given the same moves beforehand. The valence-band top and the gap of 6.87 eV are DD-RSH-CAM's by our DFT code for the crystal's own cell, whose atoms were relaxed likewise, but on a k-mesh and with its symmetry kept. That hardly changed the gap. DD-RSH-CAM's share of exact exchange falls from 100% at short range to 25% at long range, which is the inverse of the crystal's electronic permittivity, and is half way between at 0.3 Å.", "At each structure's end our DFT code searched for a lower electronic state, with the net spin free. The atoms were held in that search, so it can miss a state that is lower only once they have moved. For the states that count it found none more than 0.03 eV lower.", "At a charge of −3 the defect was also relaxed from the structure and spin that it has in HSE06, which gave no clearly lower state that it holds tightly. Last, this hybrid relaxed the defect straight from each supplied structure. At −2, −3 and −4 that gave the state that counts, whose gain on relaxing is from there.", "With r²SCAN, VASP also relaxed the states that are stable or nearly so in a larger supercell, of 168 atoms whose images lie 13.2 Å apart, and corrected them likewise. That changed their energies by +0.17 eV at +3, +0.06 eV at +2, +0.01 eV at +1, +0.02 eV at 0, 0.00 eV at −1, +0.02 eV at −2, +0.07 eV at −3 and +0.07 eV at −4. DD-RSH-CAM wasn't run in that cell, and its energies at those charges are given the same changes. A still larger cell might move a level by up to as much again, either way. Any other charge takes the change of the nearest one that was repeated.", "As the Fermi level rises through the gap, the defect's charge goes from +2 to +1, then −2, then −4. (+2/+1) lies 2.61 eV above the valence-band top and 4.26 eV below the conduction-band bottom. (+1/−2) lies 5.75 eV above the valence-band top and 1.12 eV below the conduction-band bottom. It takes more than one electron at once (negative U), and there the charge 0 lies 0.50 eV higher and −1 lies 0.51 eV higher. (−2/−4) lies 5.97 eV above the valence-band top and 0.90 eV below the conduction-band bottom. It takes more than one electron at once (negative U), and there the charge −3 lies 0.30 eV higher.", "Counting from the valence-band top, the study from r²SCAN's energies, in HSE06's gap of 5.8 eV, has (+3/+2) at 0.06 eV; (+2/+1) at 1.77 eV; (+1/−2) at 4.96 eV; (−2/−3) at 5.26 eV; (−3/−4) at 5.44 eV. That puts (+3/+2) 5.70 eV, (+2/+1) 3.99 eV, (+1/−2) 0.80 eV, (−2/−3) 0.51 eV and (−3/−4) 0.33 eV below HSE06's conduction-band bottom.", "At a charge of +2, with four unpaired electrons and 93% of the atoms' spin on one Cr, it has 6 N at 2.33 to 2.49 Å and 2 Si at 2.83 Å. At a charge of +1, with five unpaired electrons and 88% of the atoms' spin on one Cr, it has 9 N at 2.35 to 2.83 Å and 3 Si at 2.74 Å. At a charge of −2, with four unpaired electrons and 85% of the atoms' spin on one Cr, it has 4 N at 1.97 to 2.15 Å and 1 Si at 2.30 Å, and one Si atom has moved 2.1 Å away from it. At a charge of −4, with four unpaired electrons and 87% of the atoms' spin on one Cr, it has 4 N at 2.00 to 2.21 Å and 1 Si at 2.38 Å, and one Si atom has moved 2.3 Å away from it.", "The defect's own relaxation in DD-RSH-CAM gained 0.02 eV at +3, 0.01 eV at +2, 0.02 eV at +1, 0.09 eV at 0, 0.04 eV at −1, 0.12 eV at −2, 0.08 eV at −3 and 0.06 eV at −4.", "At a charge of +2 the defect can capture an electron from the conduction-band bottom, which frees 4.26 eV. The atoms then move, by 5.2 amu^½ Å in mass-weighted distance, and give 0.93 eV to phonons, so the emission peaks at 3.33 eV. Of that relaxation, 0.23 eV is the correction for the cell's size, mostly for the ions' polarisation beyond it. The motion and its forces are only those within the cell. Any error in DD-RSH-CAM's gap passes into these energies. So this capture's relaxation probably includes a step from one well to another, which one pair of parabolas doesn't describe, and no phonon energy, Huang–Rhys factor, barrier or width is given. This isn't the light of a transition within Cr's own d or f shells, which wasn't calculated. This hybrid's light, as it's calculated here, wasn't checked against measurement.", "Where Cr has a partly filled d or f shell, its levels are less sure, since its starting structures and spins come mostly from semilocal functionals, and a hybrid too can misplace such a shell. The study stops at a charge of −4, though the defect may have room for more electrons. So a level may be missing where the Fermi level is high.", "In the study in r²SCAN, the last electron at a charge of −4 is bound hardly more deeply, if at all, than one that traps itself in the perfect crystal, which gains perhaps 0.28 eV with its self-interaction avoided. So it may belong or pass to the host, and that charge may not be stable.", "At a charge of −2 and −4 it has in effect taken one Si's site in the first supercell, so the atom without a site is the host's."]}, "run_times": ["HSE06 single point, with a search for lower states, in our DFT code (84 atoms): 217 s on 8 vCPUs (AMD EPYC).", "HSE06 relaxation, with a search for lower states, in our DFT code, 2 runs (84 to 85 atoms): 79 to 478 s each on 8 vCPUs (AMD EPYC).", "HSE06 band edges of the host in our DFT code (14 atoms): 9 s on 16 vCPUs (AMD EPYC).", "HSE06 relaxation of the host's own cell in our DFT code (14 atoms): 15 s on 8 vCPUs (AMD EPYC).", "HSE06 band edges of the host in our DFT code (14 atoms): 36 s on 8 vCPUs (Intel Xeon).", "HSE06 relaxation, with a search for lower states, in our DFT code, 16 runs (85 atoms): 18 to 48 s each on one H200.", "DD-RSH-CAM single point, with a search for lower states, in our DFT code (84 atoms): 264 s on 8 vCPUs (AMD EPYC).", "DD-RSH-CAM relaxation, with a search for lower states, in our DFT code, 2 runs (84 to 85 atoms): 142 to 527 s each on 8 vCPUs (AMD EPYC).", "DD-RSH-CAM band edges of the host in our DFT code (14 atoms): 12 s on 16 vCPUs (AMD EPYC).", "DD-RSH-CAM relaxation of the host's own cell in our DFT code (14 atoms): 55 s on 8 vCPUs (Intel Xeon).", "DD-RSH-CAM band edges of the host in our DFT code (14 atoms): 49 s on 8 vCPUs (Intel Xeon).", "DD-RSH-CAM relaxation, with a search for lower states, in our DFT code, 14 runs (85 atoms): 34 to 76 s each on one H200.", "HSE06 relaxation, with a search for lower states, in our DFT code, 3 runs (85 atoms): 17 to 19 s each on one H100.", "HSE06 single point, with a search for lower states, in our DFT code (85 atoms): 16 s on one H200.", "DD-RSH-CAM relaxation, with a search for lower states, in our DFT code, 3 runs (85 atoms): 33 to 40 s each on one H100.", "DD-RSH-CAM single point, with a search for lower states, in our DFT code (85 atoms): 45 s on one H200.", "HSE06 single point of a reference in our DFT code (2 atoms): 151 s on 8 vCPUs (Intel Xeon).", "r²SCAN single point, with a search for lower states, in our DFT code, 7 runs (84 to 85 atoms): 31 to 125 s each on 8 vCPUs (AMD EPYC, AMD EPYC 9755, Intel Xeon).", "r²SCAN single point of a reference in our DFT code (2 atoms): 21 s on 8 vCPUs (Intel Xeon)."]}